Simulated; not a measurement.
{"formula": "P3N5", "space_group": "C2/c", "property": "orbital make-up of the electronic states", "method": {"name": "r²SCAN, with Löwdin's projections of the states", "program": "our DFT code", "known_error": "In our tests on 61 crystals, our DFT code and VASP agreed within 0.05 eV on a centre and 1 point on a share nine times in ten, but another choice of orbitals often changes a share by 10 to 60% of itself, and typically moves a centre by 0.1 eV, or by 0.3 for an early metal's d and 0.7 for a metal's p."}, "notes": ["Our DFT code projects the states on free atoms' orbitals, made orthogonal by Löwdin's method, and our own script averages over energy, so counts and shares are approximate.", "A shell's centre is the mean energy of the middle 80% of its filled states, over all its element's atoms, and its marks are the means around their 10% and 90% points. Its count includes its share of the bonds, so a formally empty shell has one too.", "Energies are from the valence-band top, and states are counted down to −12 eV. A shell may have gaps between its marks, so its centre is a mean and needn't be a level. Weight in a distant band can pull a mark far out, and the centre too.", "The shares of the highest filled and the lowest empty state are means over any states that are degenerate with them. Those within 0.3 eV can differ, since a flatter band nearby can outweigh that state.", "The rest of the states lies in shells that aren't named, such as most elements' outer s, or in no orbital, as between the atoms.", "The remaining notes are on the crystal's structure and ground state.", "A measured crystal that otherwise matches it is reported with a distortion to a lower symmetry, which the calculated one lacks.", "The gap in r²SCAN is typically 20 to 30% too narrow, by our tests."], "caution": "Some of these results are doubtful; see the notes after them.", "values": {"filled_shells": {"P 3p": {"electrons_per_atom": 1.4, "centre_eV": -7.23, "lower_mark_eV": -10.2, "upper_mark_eV": -3.1}, "N 2p": {"electrons_per_atom": 4.3, "centre_eV": -4.07, "lower_mark_eV": -9.2, "upper_mark_eV": -1.0}}, "shares_within_0.3_eV_of_the_valence_band_top_percent": {"N 2p": 96, "P 3p": 1, "the rest": 3}, "shares_within_0.3_eV_of_the_conduction_band_bottom_percent": {"P 3p": 58, "N 2p": 11, "the rest": 31}, "shares_of_the_highest_filled_state_percent": {"N 2p": 97, "the rest": 2}, "shares_of_the_lowest_empty_state_percent": {"P 3p": 58, "N 2p": 9, "the rest": 33}}, "structure": {"cell": {"a": 8.132, "b": 5.863, "c": 9.182, "beta": 115.73}, "sites": [["P", "4e", 0, 0.4825, 0.25], ["P", "8f", 0.134, 0.204, 0.0551], ["N", "4a", 0, 0, 0], ["N", "8f", 0.1315, 0.3612, 0.1914], ["N", "8f", 0.1448, 0.3554, 0.9001]], "relaxed_in": "r²SCAN", "starting_structure": "a calculated one from the Materials Project"}, "ground_state": {"method": "r²SCAN", "program": "our DFT code", "energy_above_hull_meV_per_atom": 0, "magnetic_order": "none"}, "notes_on_the_results": {"notes": ["What a shell has below the lowest energy that is counted, as in the 2s bands of N, O and F, is left out, so its count can be short. That limit may run through a band here, so the marks and centres of P 3p may depend on it."]}, "run_times": {"this_property": ["Our DFT code, r²SCAN single point with density of states (16 atoms, 6×6×6 k-mesh, 12×12×12 k-mesh for the density of states): 27 s on 16 vCPUs (AMD EPYC)."]}}